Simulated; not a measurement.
{"formula": "NiCrSe4", "space_group": "C2/m", "property": "band gap", "method": {"name": "HSE06, without phonons or spin–orbit coupling", "program": "dft", "known_error": "In our tests HSE06 left no gap in two magnets that are measured to have one of about 1 eV or more."}, "notes": ["The calculation keeps the crystal's symmetry, so it could miss a gap that needs orbitals or charges to order, or atoms to pair.", "The remaining notes are on the crystal's structure and ground state.", "Without a U, r²SCAN+rVV10 can turn an insulating sulfide or selenide with moments into a metal, as r²SCAN did GaV₄S₈ in our tests, though most such metals had no gap in HSE06 either.", "r²SCAN+rVV10 can give a metal moments that are too large, or that the real one lacks, and can choose the wrong order."], "values": {"band_gap_eV": 0.0}, "structure": {"cell": {"a": 12.417, "b": 3.531, "c": 6.151, "beta": 119.59}, "sites": [["Ni", "2a", 0, 0, 0], ["Cr", "2d", 0, 0.5, 0.5], ["Se", "4i", 0.125, 0, 0.4492], ["Se", "4i", 0.38, 0, 0.0364]], "relaxed_in": "r²SCAN+rVV10", "starting_structure": "a calculated one from the Alexandria database"}, "ground_state": {"method": "r²SCAN+rVV10", "program": "dft", "energy_above_hull_meV_per_atom": 51, "band_gap_eV": 0.0, "magnetic_order": "antiferromagnetic"}, "run_times": {"this_property": ["HSE06 single point with band energies (12 atoms, 100 k-points, bands at 6 k-points, spin-polarised): 3.5 min on 16 vCPUs (Intel Xeon).", "HSE06 single point with band energies (12 atoms, 100 k-points, bands at 6 k-points, spin-polarised): 2.3 min on 32 vCPUs (Intel Xeon).", "PBEsol+U single point, 6 runs (12 atoms, 16 k-points, spin-polarised): 12 to 19 s each on 4 vCPUs (Intel Xeon), summing to 93 s.", "PBEsol+U search for the lowest filling of the orbitals (12 atoms, 16 k-points, spin-polarised, light settings): 38 s on 4 vCPUs (Intel Xeon).", "Together these used 2.3 vCPU-hours."]}}